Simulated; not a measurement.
{"formula": "PbCH5SBr3", "space_group": "Pm", "property": "effective masses", "method": {"name": "r²SCAN without spin–orbit coupling or phonons, as the bare bands' conductivity masses, averaged over each edge's carriers at 300 K", "program": "The DFT code and BoltzTraP2 26.3.1"}, "notes": ["A carrier's mass is the harmonic mean over directions.", "The distance to the next band is the least at one k-point, among the states within 0.1 eV of the edge.", "Spin–orbit coupling on its heavy atoms can change the masses markedly.", "Coordinates of k are in the reciprocal axes of the conventional cell.", "The remaining notes are on the crystal's structure and ground state.", "Without spin–orbit coupling, the gap in r²SCAN of a halide of Tl or Pb is typically about 10% too narrow.", "With spin–orbit coupling a gap in r²SCAN is usually too narrow, so it needn't be nearer the real one than the gap without."], "caution": "Some of these results are doubtful; see the notes after them.", "values": {"electron_mass_mₑ": 0.35, "electron_masses_by_direction_mₑ": {"at 4° from c": 0.16, "along b": 0.82, "at 4° from the normal to the bc plane": 1.1}, "electron_density_of_states_mass_mₑ": 0.59, "effective_density_of_conduction_states_at_300_K_per_cm3": 1.1e+19, "conduction_bottom_at": "zone-boundary point k = (0.5, 0.5, −0.5)", "distance_to_the_next_conduction_band_eV": 0.01, "hole_mass_mₑ": 0.24, "hole_masses_by_direction_mₑ": {"at 16° from the normal to the ab plane": 0.36, "across that direction": 0.21}, "hole_density_of_states_mass_mₑ": 0.23, "effective_density_of_valence_states_at_300_K_per_cm3": 2.9e+18, "valence_top_at": "zone-boundary point k = (0.5, 0.5, −0.5)", "distance_to_the_next_valence_band_eV": 1.07}, "structure": {"cell": {"a": 6.012, "b": 6.004, "c": 6.063, "beta": 94.56}, "sites": [["Pb", "1a", 0, 0, 0], ["C", "1b", 0.4207, 0.5, 0.5897], ["H", "1b", 0.5227, 0.5, 0.7458], ["H", "2c", 0.3172, 0.3515, 0.5717], ["H", "2c", 0.7375, 0.3321, 0.4278], ["S", "1b", 0.5941, 0.5, 0.359], ["Br", "1a", 0.4841, 0, 0.023], ["Br", "1a", 0.9628, 0, 0.5051], ["Br", "1b", 0.9922, 0.5, 0.003]], "relaxed_in": "r²SCAN", "starting_structure": "a calculated one from the Alexandria database"}, "ground_state": {"method": "r²SCAN", "program": "dft", "energy_above_hull_meV_per_atom": 4, "magnetic_order": "none"}, "notes_on_the_results": {"on_the_method": {"known_error": "Spin–orbit coupling takes much of this crystal's gap, so these masses can be far off, which our tests don't cover."}}, "run_times": {"this_property": ["r²SCAN single point with band energies (11 atoms, 48 k-points, bands at 78 k-points): 19 s on 4 vCPUs (Intel Xeon).", "r²SCAN single point with band energies, 4 runs (11 atoms, 48 k-points): from 10 s (bands at 279 k-points) to 20 s (bands at 320 k-points) on 16 vCPUs (Intel Xeon), summing to 55 s.", "BoltzTraP2, band interpolation and Boltzmann transport (11 atoms, 4 bands, 599 irreducible k-points): 6 s on 4 vCPUs (Intel Xeon).", "Together these used 16 vCPU-minutes."]}}